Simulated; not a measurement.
{"material": "amorphous Hf₇₉Al₂₁ oxynitride with 7% N", "nominal_atomic_percent": {"Al": 7.42, "Hf": 27.91, "N": 4.53, "O": 60.15}, "how_its_cells_were_made": "The learned potential PET-MAD-S 1.6 cooled 6 melts of about 100 atoms (starting temperature 4300 to 4500 K) at 94 to 99 K/ps, with its pressure corrected to DFT's, to 45% of their starting temperature, and then to 300 K in a few ps. VASP, in r²SCAN+rVV10 without spin, then relaxed each glass's atoms and volume at 0 K. Springs kept the hot anions from pairing. So fast a quench leaves more disorder than a real glass has, and the composition may really crystallise or unmix.", "cells": 6, "density": {"method": "The volume that VASP's r²SCAN+rVV10 gave after the learned potential's quench.", "known_error": "It was 4% from the measured density (root mean square) in 45 oxide glasses and dense films.", "g_per_cm3": 8.53}, "thermal_conductivity": {"method": "Calculated by the harmonic theory of Allen and Feldman, in r²SCAN+rVV10 without spin, by our plane-wave PAW DFT code. That relaxed each cell's atoms again at its volume, to 0.003 eV/Å, and found its force constants by perturbation theory, at 500 eV and Γ. They were interpolated to 4×4×4 wavevectors, with the long-ranged forces of the Born charges. A mode's diffusivity sums its couplings to the others by the heat flux, and we gave that sum's delta function a Gaussian's standard deviation of 1.2 meV, which is four spacings of the lower half of the modes. The modes have Bose–Einstein statistics, and the structure is frozen at every temperature. Anharmonicity, the long free paths of sound waves, any electrons' heat and a film's interfaces are left out.", "known_error": "It usually reads low, and it failed its check on films. For about 55 bulk oxide glasses at room temperature, it gave a median 0.8 of the measured value, and 0.65 to 1.1 for eight in ten. About a quarter of those were measured as diffusivities, which we multiplied by our own heat capacities. For 19 oxide and nitride films the median was 0.8 too, but that range was 0.5 to 1.6, and it predicted the changes between one laboratory's films no better than assuming none. In–Zn and In–Ga–Zn oxides read 0.45 to 0.75, and no oxide of Hf or Zr could be checked. Other temperatures are nearly unchecked, and the cold values can be much lower still, as Si₃N₄'s was at 100 K.", "numerical_tests": "In tests on three to fourteen oxide cells each, other k-points, a higher cutoff or HSE06 moved the value at 300 K by under 2%. Twice the atoms moved Al₂O₃'s by 2%, and SiO₂'s by −1 ± 8%. VASP's force constants, with our own sum, agreed within 3% in two cells.", "cautions": ["Some of these results are doubtful; see the notes after them."], "at_300_k_w_per_m_k": 0.838, "its_standard_error_over_the_cells": 0.008, "by_cell_at_300_k_w_per_m_k": {"1": 0.854, "2": 0.841, "3": 0.82, "4": 0.811, "5": 0.858, "6": 0.843}, "thermal_diffusivity_at_300_k_mm2_per_s": 0.331, "by_temperature_w_per_m_k": {"100 K": 0.392, "150 K": 0.55, "200 K": 0.675, "250 K": 0.769, "300 K": 0.838, "400 K": 0.926, "500 K": 0.976, "600 K": 1.01}, "notes_on_the_results": {"cautions": ["In cell 5, some interpolated modes away from Γ are imaginary, and are left out."]}}, "minimum_thermal_conductivity": {"method": "Cahill and Pohl's formula, for comparison, with the speeds of sound from Voigt's averages of VASP's r²SCAN+rVV10 elastic constants. For those a learned potential proposed how the ions follow a strain.", "known_error": "For about 75 oxides and nitrides, the value at 300 K was a median 1.0 times the measured one, and 0.7 to 1.6 for eight in ten. Such cells' Young's moduli average about a fifth under the measured ones, so the speeds are probably a tenth low.", "longitudinal_and_transverse_speeds_km_per_s": [4.92, 2.61], "at_300_k_w_per_m_k": 0.96, "at_high_temperature_w_per_m_k": 1.1}, "thermodynamics": {"method": "Our harmonic sums over the same r²SCAN+rVV10 modes of our DFT code, at constant volume.", "known_error": "They weren't checked against measurements. They leave out anharmonicity, expansion, the glass transition and the configurational entropy.", "heat_capacity_j_per_g_k": {"100 K": 0.12, "150 K": 0.181, "200 K": 0.23, "250 K": 0.268, "300 K": 0.296, "400 K": 0.333, "500 K": 0.355, "600 K": 0.368}, "vibrational_entropy_at_300_k_j_per_k_and_mole_of_atoms": 19.2, "zero_point_energy_mev_per_atom": 71.7}, "vibrations": {"method": "Our sums over the same harmonic r²SCAN+rVV10 modes and Allen–Feldman diffusivities of our DFT code, with the cells pooled. A participation ratio is 1 where all atoms share a mode's energy equally.", "known_error": "They weren't checked against measurements. In four cells of various glasses, VASP's wavenumbers agreed within about 5 cm⁻¹ (root mean square). So small a cell describes the lowest band poorly, and overstates a localised mode's participation ratio.", "columns": ["per cent of the modes", "their mean diffusivity in mm²/s", "per cent of the conductivity at 300 K", "their mean participation ratio at Γ", "per cent of the infrared intensity at Γ, by the Born charges of every cell"], "by_wavenumber_per_cm": {"0 to 50": [1.6, 0.853, 5.6, 0.17, 0.1], "50 to 100": [7.5, 0.461, 14.1, 0.22, 0.8], "100 to 150": [9.7, 0.378, 14.6, 0.23, 1.4], "150 to 200": [8.1, 0.32, 10.0, 0.3, 2.9], "200 to 250": [7.6, 0.259, 7.3, 0.34, 6.4], "250 to 300": [6.4, 0.28, 6.3, 0.36, 9.2], "300 to 350": [6.6, 0.301, 6.7, 0.34, 11.9], "350 to 400": [6.9, 0.308, 6.7, 0.35, 12.2], "400 to 450": [6.8, 0.314, 6.3, 0.35, 10.1], "450 to 500": [7.0, 0.309, 5.8, 0.34, 10.5], "500 to 550": [6.6, 0.285, 4.7, 0.31, 9.3], "550 to 600": [5.7, 0.287, 3.7, 0.3, 7.2], "600 to 650": [4.3, 0.293, 2.6, 0.28, 4.9], "650 to 700": [3.8, 0.292, 2.0, 0.27, 4.1], "700 to 750": [3.8, 0.288, 1.8, 0.25, 3.0], "750 to 800": [3.2, 0.226, 1.1, 0.2, 2.1], "800 to 850": [2.6, 0.162, 0.5, 0.12, 2.1], "850 to 900": [1.4, 0.132, 0.2, 0.07, 1.5], "900 to 950": [0.3, 0.048, 0.0, 0.04, 0.3]}}, "dielectric_response": {"method": "Perturbation theory in r²SCAN+rVV10 by our DFT code, on a shifted 2×2×2 mesh, with the ions' part from the harmonic modes at Γ. One soft mode can dominate that part in a cell, so these are medians over every cell.", "known_error": "These weren't themselves checked against measurements. In 356 oxide cells both constants were a median 2% above those of a method in VASP, whose static constant erred by about 25% against measured oxides. That one was 1.6 to 1.8 times too high for five of nine films with much La or Zr, and only 0.4 to 0.6 of the four highest measured constants, those of Nb₂O₅, SrTa₂O₆, LaLuO₃ and a bismuth borate.", "electronic_dielectric_constant": 4.33, "static_dielectric_constant": 19.0, "mean_born_charges_e": {"Al": 3.02, "Hf": 4.9, "N": -2.96, "O": -2.42}}, "run_times": ["r²SCAN+rVV10 relaxation, perturbation theory with a field and Allen–Feldman sums in our DFT code, 6 runs (99 to 102 atoms): 703 to 888 s each on 16 vCPUs (AMD EPYC)."]}